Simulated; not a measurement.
{"formula": "HgCr2S4", "space_group": "Fd-3m", "property": "the electronic and static permittivities, Born charges and optical vibrations at Γ", "method": {"name": "the dielectric response, starting from the crystal as relaxed in r²SCAN+D4", "program": "our DFT code", "run_in": "r²SCAN+D4, with HSE06's ε∞", "as_run": ["Our DFT code calculated the vibrations at Γ and the Born charges in r²SCAN+D4, from the forces and the Berry phases with atoms moved, for the relaxed crystal, in its magnetic order. Perturbation theory here doesn't take that functional with spin, so the electronic permittivity is HSE06's, on the same structure. In our tests HSE06's electronic permittivity was 5% below the measured one in MnO, and 7 to 25% below PBEsol+U's in four oxides."], "by_quantity": ["birefringence: HSE06, on the structure from r²SCAN+D4, of the electrons alone, at long wavelengths; in size", "electronic permittivity: HSE06, on the structure from r²SCAN+D4", "refractive index: HSE06, on the structure from r²SCAN+D4, of the electrons alone, at long wavelengths"], "in_general": "Perturbation theory gives the electronic permittivity and, except in most magnets, the Born charges. Where it can't take the ground state's functional, another stands in. Harmonic vibrations give the ions' part. Against measurements, r²SCAN's electronic permittivity was typically 5% off (HSE06's 2%), at worst 31% high or 66% low, and the top frequency 3%. Across 120 crystals, r²SCAN's static permittivity was typically 4% off below 20, and 21% above. Our DFT code gives the electrons' response and force constants. A repeat uses VASP. Our own scripts take slopes where runs give only forces or Berry phases, impose symmetry and sum rules, find the modes, and apply Gonze and Lee's formulas."}, "notes": ["Our DFT code calculated the vibrations at Γ and the Born charges in r²SCAN+D4, from the forces and the Berry phases with atoms moved, for the relaxed crystal, in its magnetic order. Perturbation theory here doesn't take that functional with spin, so the electronic permittivity is HSE06's, on the same structure. In our tests HSE06's electronic permittivity was 5% below the measured one in MnO, and 7 to 25% below PBEsol+U's in four oxides."], "structure": {"origin_choice": 2, "cell": {"a": 10.254}, "sites": [["Hg", "8a", 0.125, 0.125, 0.125], ["Cr", "16d", 0.5, 0.5, 0.5], ["S", "32e", 0.2657, 0.2657, 0.2657]], "relaxed_in": "r²SCAN+D4", "starting_structure": "a calculated one from the Materials Project"}, "values": {"electronic_permittivity": "8.37 (in HSE06, on the structure from r²SCAN+D4)", "static_permittivity": 12.4, "refractive_index": "2.892 (in HSE06, on the structure from r²SCAN+D4)", "birefringence": "0 (in HSE06, on the structure from r²SCAN+D4)", "lowest_optical_vibration_at_Γ_in_cm⁻¹": "65 (in r²SCAN+D4)", "highest_vibration_at_Γ_without_the_longitudinal_shift_in_cm⁻¹": "389 (in r²SCAN+D4)", "highest_vibration_at_Γ_with_the_longitudinal_shift_in_cm⁻¹": 389}, "notes_on_the_results": {"notes": ["Electronic permittivity ε∞, with the ions held: 8.37. Well below the gap and above the vibrations, the mean gives a refractive index of 2.892.", "Born charges in e, as means over directions: Hg +2.65, Cr +2.26 (principal values +1.58, +1.58 and +3.61), S −1.79.", "Static permittivity, with the ions free and the cell held: 12.4. Of the 3.99 that the ions add to the mean, 1.75 comes from the vibration at 74 cm⁻¹ (kinetic energy 47% Hg, 28% S and 26% Cr), 1.63 from that at 323 cm⁻¹ (52% Cr and 48% S) and 0.38 from that at 364 cm⁻¹ (64% S and 35% Cr). The polar vibrations' mean frequency, weighted by what each adds and taken over inverse squares, is 109 cm⁻¹.", "Optical vibrations at Γ, without the longitudinal shift, in cm⁻¹: 65 (×3), 74* (×3), 131 (×3), 208 (×2), 238* (×3), 238 (×3), 256 (×2), 272 (×3), 299 (×2), 301 (×3), 307, 323* (×3), 338 (×3), 364* (×3), 383, 389. Those marked * are infrared-active. The lowest one's kinetic energy is 97% Hg, and the highest one's 100% S. With the field that a long polar wave brings, the polar vibrations reach 381 cm⁻¹ at most, so the highest frequency is still the 389 of one that isn't polar.", "For comparison, the crystal was relaxed again and calculated wholly in PBEsol, with a U of 2.8 eV on Cr, without dispersion forces. Its volume there is 0.4% smaller. That gives a mean electronic permittivity of 11.28 and a static one of 14.5, with the lowest vibration at 65 cm⁻¹."]}, "run_times": {"this_calculation": ["Our DFT code, r²SCAN+D4 finite-difference Γ-point phonons with their ground state (14 atoms, 5×5×5 k-mesh, spin-polarised): 66 s on 16 vCPUs (AMD EPYC).", "Our DFT code, r²SCAN+D4 single point with Berry-phase polarisation, 2 runs (14 atoms, 5×5×5 k-mesh, spin-polarised): 64 s to 2.4 min each on 4 vCPUs (Intel Xeon).", "Our DFT code, r²SCAN+D4 single point with Berry-phase polarisation, 3 runs (14 atoms, 5×5×5 k-mesh, spin-polarised): 43 to 47 s each on 16 vCPUs (AMD EPYC), summing to 2.2 min.", "Our DFT code, HSE06 single point (14 atoms, 3×3×3 k-mesh, spin-polarised): 22 s on 16 vCPUs (Intel Xeon).", "Our DFT code, HSE06 DFPT permittivity and Born charges with their ground state (14 atoms, 3×3×3 k-mesh, 6×6×6 k-mesh for the field's response in a reduced basis, 2×2×2 k-mesh for the exact exchange in that response, spin-polarised): 8.0 min on 32 vCPUs (AMD EPYC).", "Our DFT code, PBEsol+U single point, 14 runs (14 atoms, spin-polarised): from 7 s (3×3×3 k-mesh, light settings) to 25 s (4×4×4 k-mesh) on 4 vCPUs (Intel Xeon), summing to 3.0 min.", "Our DFT code, PBEsol+U search for the lowest filling of the orbitals, 2 runs (14 atoms, 2×2×2 k-mesh, spin-polarised, light settings): 5 s each on 4 vCPUs (Intel Xeon).", "Our DFT code, PBEsol+U relaxation (14 atoms, 4×4×4 k-mesh, spin-polarised, 4 steps): 16 s on 4 vCPUs (Intel Xeon).", "Our DFT code, PBEsol+U single point with band energies, 2 runs (14 atoms, 5×5×5 k-mesh, spin-polarised): 14 s (bands at 2 k-points) and 20 s (bands at 33 k-points) on 4 vCPUs (Intel Xeon).", "Our DFT code, PBEsol+U DFPT Γ-point phonons, permittivity and Born charges with their ground state (14 atoms, 5×5×5 k-mesh, 10×10×10 k-mesh for the field's response in a reduced basis, spin-polarised): 11 min on 16 vCPUs (Intel Xeon).", "Our DFT code, PBEsol+U DFPT permittivity and Born charges with their ground state (14 atoms, 8×8×8 k-mesh, 12×12×12 k-mesh for the field's response in a reduced basis, spin-polarised): 3.3 min on 32 vCPUs (AMD EPYC).", "Together these used 11 vCPU-hours."]}}